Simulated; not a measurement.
{"material": "amorphous Zn₇₈Ga₁₅In₇ oxide", "family": "amorphous oxide semiconductors", "design": {"base": "Zn", "second": "Ga", "second_percent": 15, "third": "In", "third_percent": 7, "fourth": null, "fourth_percent": 0}, "nominal_atomic_percent": {"Ga": 7.11, "In": 3.32, "O": 52.61, "Zn": 36.97}, "method": "One cell of this glass, which learned potentials quenched from the melt and DFT then relaxed. One cell's values scatter about the glass's. Springs kept the hot anions from pairing. So fast a quench leaves more disorder than a real glass has, and the composition may really crystallise or unmix. VASP then calculated the cells in r²SCAN+rVV10 at one k-point, without spin. A cell counts as relaxed if no force is over 0.15 eV/Å. A learned potential proposes how the ions follow a strain or a field, and directions in which it slides are pinned. That can leave one cell's modulus a fifth too high. The moduli are Voigt's averages, an upper bound. Neighbours are counted within 1.32 times the cation's usual distance to its three nearest anions, and their means are over the cations. The mean bond length averages each kind of bond's median. The formation energy is from the elements' crystals and molecules, whose runs had their own cutoff and k-meshes, with no correction. The electrons' responses are plain r²SCAN's. ε∞ is from our DFT code, by perturbation theory on a 3×3×3 mesh, with the cells as VASP had relaxed them. The ions' part of κ is VASP's, with Born charges from a finite field at one k-point. The spectrum is VASP's, of independent electrons on a 3×3×3 mesh, with the empty bands raised by HSE06's shift. Tauc's line is fitted where α is 30,000 to 200,000 per cm, and no gap is given where it ends well below the cells' lowest transitions. The index is at 633 nm, from our DFT code's ε∞, with that spectrum's dispersion.", "check_against_measurements": {"summary": "Against measurements on dense films and bulk glasses of oxides and oxynitrides, this method's mean error, and its root-mean-square error in a change, were: density 1% low and 5% (45 cases); Young's modulus 18% low and 21% (29 cases); index 1% high and 3% (34 cases); dielectric constant κ 3% low and 37% (76 cases); Tauc gap 13% low and 23% (31 cases, and 1 with no value). Over amorphous materials of all sorts, they were 1% high and 2% for 50 bond lengths, and 1% high and 13% for 53 coordination numbers. No formation energy or thermal conductivity was compared. Those cases had ε∞ from VASP's finite field at one k-point, so the index and κ with our DFT code's ε∞ haven't been compared with measurements.", "properties": {"density": {"bar": "met", "least_change_taken_as_resolved": "12%"}, "Young's modulus": {"bar": "missed, with an error in a change of 21% (23% among films), against a bar of 11% and 64% for predicting no change", "least_change_taken_as_resolved": "26%"}, "refractive index": {"bar": "missed, with an error in a change of 4.1% among films, against a bar of 3.5% and 19% for predicting no change", "least_change_taken_as_resolved": "7%"}, "dielectric constant κ": {"bar": "missed, with an error in a change of 37% (45% among films), against a bar of 15% and 90% for predicting no change", "least_change_taken_as_resolved": "57%"}, "mean bond length": {"bar": "missed, with an error in a change of 2.7% among films, against a bar of 2% and 22% for predicting no change", "least_change_taken_as_resolved": "4%"}, "mean coordination number": {"bar": "missed, with an error in a change of 13% (15% among films), against a bar of 10% and 69% for predicting no change", "least_change_taken_as_resolved": "17%"}}}, "atoms_in_the_cell": {"Ga": 7, "In": 3, "O": 51, "Zn": 36}, "density_g_per_cm3": 5.58, "youngs_modulus_gpa": 95.043, "mean_coordination": 4.217, "mean_bond_length_angstrom": 1.976, "formation_energy_ev_per_atom": -1.65, "static_dielectric_constant": 12.281, "refractive_index": 2.11, "bulk_modulus_gpa": 97.779, "shear_modulus_gpa": 35.517, "electronic_dielectric_constant": 4.167, "hse06_gap_between_levels_at_gamma_ev": 2.48, "failures": [], "structure_from_the_learned_potential": {"cubic_cell_side_angstrom": 10.635, "positions_angstrom": {"Ga": [[5.229, 9.039, 2.994], [0.087, 8.951, 0.825], [5.71, 4.182, 7.415], [5.086, 1.175, 4.447], [3.241, 8.343, 0.472], [7.89, 1.964, 6.186], [8.846, 9.775, 8.943]], "In": [[3.012, 3.054, 9.526], [1.393, 3.865, 2.5], [5.965, 10.066, 7.208]], "O": [[4.645, 9.409, 1.267], [6.39, 0.942, 5.743], [4.456, 3.015, 8.007], [2.631, 8.567, 9.319], [0.681, 6.877, 7.278], [8.033, 3.107, 4.747], [8.637, 3.125, 1.815], [4.359, 10.128, 4.171], [0.09, 5.813, 4.495], [2.995, 3.821, 0.809], [0.456, 2.866, 4.081], [9.607, 1.403, 6.426], [1.303, 10.339, 5.093], [7.324, 3.175, 7.596], [7.907, 6.347, 3.682], [3.69, 7.434, 6.698], [5.514, 4.895, 5.675], [0.065, 7.498, 10.279], [3.189, 4.667, 3.328], [5.381, 9.727, 9.235], [6.451, 8.255, 6.174], [5.8, 4.716, 1.298], [10.467, 9.818, 8.114], [2.239, 7.903, 4.382], [4.585, 7.077, 10.328], [0.089, 5.072, 1.4], [2.46, 5.338, 9.319], [2.234, 4.708, 6.147], [9.562, 8.677, 5.237], [10.443, 3.948, 7.363], [3.567, 1.052, 10.296], [9.514, 2.287, 9.765], [7.681, 0.316, 8.134], [3.851, 10.5, 6.998], [7.911, 8.159, 8.93], [1.794, 9.503, 1.146], [5.487, 2.046, 2.883], [5.901, 5.703, 8.438], [8.485, 5.134, 9.761], [1.828, 1.973, 8.216], [9.667, 0.659, 2.566], [8.283, 5.896, 6.535], [2.346, 1.888, 2.495], [9.282, 9.941, 0.148], [5.018, 7.213, 3.467], [7.02, 9.244, 3.237], [2.594, 6.818, 1.366], [10.077, 8.259, 2.435], [7.227, 7.13, 0.74], [6.88, 1.541, 0.271], [3.583, 2.135, 5.077]], "Zn": [[3.396, 10.284, 8.87], [7.12, 7.039, 7.572], [6.751, 2.949, 1.715], [8.837, 7.009, 10.266], [5.388, 0.385, 0.135], [0.555, 8.807, 3.987], [2.497, 0.593, 1.193], [9.765, 6.274, 2.898], [9.456, 3.941, 0.294], [0.871, 8.278, 8.544], [3.249, 1.769, 6.933], [6.568, 5.472, 10.275], [7.545, 4.916, 4.959], [7.594, 1.98, 9.171], [3.064, 9.377, 5.538], [1.271, 6.007, 0.126], [6.173, 8.312, 10.269], [3.734, 4.116, 5.135], [10.543, 2.049, 8.054], [8.763, 4.611, 7.925], [3.775, 6.906, 8.542], [9.888, 6.865, 5.961], [4.006, 5.49, 0.687], [5.094, 6.918, 5.5], [3.087, 6.637, 3.229], [1.284, 5.051, 7.871], [9.006, 1.247, 0.796], [7.757, 8.155, 4.68], [0.369, 4.139, 5.498], [2.05, 6.637, 5.844], [8.648, 9.751, 2.572], [1.726, 1.342, 4.26], [9.271, 2.308, 3.509], [4.025, 3.067, 2.322], [6.498, 6.316, 2.367], [10.277, 10.261, 6.215]]}}, "structure_relaxed_by_dft": {"cubic_cell_side_angstrom": 10.6, "positions_angstrom": {"Ga": [[5.196, 9.012, 2.981], [0.092, 8.912, 0.813], [5.685, 4.171, 7.376], [5.062, 1.163, 4.425], [3.236, 8.324, 0.462], [7.857, 1.93, 6.189], [8.807, 9.76, 8.909]], "In": [[3.009, 3.051, 9.498], [1.367, 3.865, 2.517], [5.926, 10.026, 7.191]], "O": [[4.63, 9.397, 1.253], [6.351, 0.924, 5.734], [4.442, 2.994, 7.98], [2.635, 8.542, 9.273], [0.672, 6.853, 7.245], [7.968, 3.066, 4.729], [8.642, 3.126, 1.836], [4.316, 10.085, 4.164], [0.105, 5.758, 4.461], [2.963, 3.82, 0.805], [0.454, 2.848, 4.091], [9.595, 1.412, 6.386], [1.298, 10.3, 5.085], [7.297, 3.169, 7.58], [7.883, 6.318, 3.66], [3.681, 7.418, 6.668], [5.503, 4.88, 5.63], [0.072, 7.468, 10.219], [3.173, 4.66, 3.31], [5.371, 9.71, 9.21], [6.423, 8.232, 6.142], [5.779, 4.686, 1.293], [10.444, 9.821, 8.098], [2.208, 7.878, 4.367], [4.586, 7.054, 10.309], [0.091, 5.061, 1.382], [2.487, 5.325, 9.279], [2.23, 4.679, 6.147], [9.522, 8.649, 5.214], [10.415, 3.922, 7.376], [3.574, 1.076, 10.276], [9.505, 2.269, 9.752], [7.654, 0.343, 8.08], [3.828, 10.464, 6.984], [7.885, 8.136, 8.892], [1.789, 9.479, 1.137], [5.465, 2.022, 2.852], [5.85, 5.7, 8.399], [8.438, 5.115, 9.728], [1.837, 1.918, 8.22], [9.656, 0.624, 2.581], [8.255, 5.872, 6.502], [2.32, 1.897, 2.489], [9.225, 9.902, 0.163], [4.992, 7.18, 3.443], [6.986, 9.232, 3.217], [2.575, 6.804, 1.361], [10.04, 8.208, 2.416], [7.214, 7.12, 0.745], [6.876, 1.549, 0.29], [3.564, 2.134, 5.047]], "Zn": [[3.357, 10.287, 8.855], [7.095, 7.019, 7.536], [6.759, 2.944, 1.751], [8.816, 6.982, 10.231], [5.384, 0.402, 0.153], [0.544, 8.807, 3.951], [2.492, 0.604, 1.194], [9.732, 6.241, 2.871], [9.433, 3.932, 0.286], [0.881, 8.265, 8.492], [3.229, 1.76, 6.897], [6.531, 5.468, 10.235], [7.529, 4.884, 4.922], [7.564, 1.995, 9.159], [3.045, 9.323, 5.547], [1.279, 5.985, 0.11], [6.157, 8.303, 10.242], [3.72, 4.103, 5.11], [10.525, 2.005, 8.039], [8.731, 4.595, 7.895], [3.791, 6.867, 8.508], [9.859, 6.836, 5.915], [3.991, 5.479, 0.718], [5.078, 6.889, 5.463], [3.05, 6.62, 3.221], [1.276, 5.041, 7.864], [9.017, 1.254, 0.823], [7.726, 8.14, 4.651], [0.356, 4.102, 5.512], [2.047, 6.598, 5.813], [8.605, 9.684, 2.485], [1.723, 1.329, 4.25], [9.247, 2.269, 3.531], [4.01, 3.055, 2.287], [6.47, 6.292, 2.354], [10.234, 10.223, 6.184]]}}, "run_times": ["r²SCAN response to a field in our DFT code, 4 runs (97 to 99 atoms): 24 to 31 s each on one H100."]}